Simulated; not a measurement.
{"formula": "Tl3FeF6", "space_group": "P2_1/c", "property": "electric field gradients and quadrupole couplings", "method": {"name": "r²SCAN+U (U = 2.5 eV on Fe)", "program": "dft", "known_error": "In our tests on 74 crystals, none a known magnet or with a U, 83 quadrupole couplings lay typically 10% from the measured ones, but small ones can be far off, and in four salts with nearly degenerate d orbitals Fe's Mössbauer splittings were mostly 1.6 to 3 times too large."}, "notes": ["The gradients are for atoms at rest. Vzz is the tensor's principal value of largest size. A site's number counts its element's sites in the structure's order.", "Spin–orbit coupling is left out, which can move the gradients at and beside Tl. In our tests it moved some heavy elements' by next to nothing, and Bi's in Bi₂Se₃ by over half.", "We haven't compared a gradient at Tl1 and Tl2 with measurement, so the known error doesn't cover it.", "The gradients are those of the magnetic state, whose order, uneven filling of the orbitals or slight distortion can give a site a gradient or an asymmetry that the structure's symmetry forbids. Where it makes a site's atoms differ, the largest is given.", "The remaining notes are on the crystal's structure and ground state.", "In our tests on five chlorides and bromides, the gap in r²SCAN with a U was up to 1.5 eV too narrow. We have tested no fluoride, whose gap may be several eV too narrow.", "r²SCAN+U can choose the wrong magnetic order, or give one to a crystal that really has none."], "values": {"sites": {"Tl1": {"Vzz_1e21_V_per_m2": 6.47, "asymmetry": 0.74}, "Tl2": {"Vzz_1e21_V_per_m2": 3.41, "asymmetry": 0.16}, "Fe": {"Vzz_1e21_V_per_m2": 0.89, "asymmetry": 0.65}, "F1": {"Vzz_1e21_V_per_m2": 5.61, "asymmetry": 0.17, "Vzz_axis": "towards a neighbouring Fe"}, "F2": {"Vzz_1e21_V_per_m2": 6.02, "asymmetry": 0.15, "Vzz_axis": "towards a neighbouring Fe"}, "F3": {"Vzz_1e21_V_per_m2": 5.38, "asymmetry": 0.15, "Vzz_axis": "towards a neighbouring Fe"}}}, "structure": {"cell": {"a": 6.825, "b": 5.936, "c": 11.443, "beta": 128.75}, "sites": [["Tl", "2a", 0, 0, 0], ["Tl", "4e", 0.252, 0.0127, 0.7575], ["Fe", "2d", 0.5, 0, 0.5], ["F", "4e", 0.2018, 0.549, 0.7934], ["F", "4e", 0.352, 0.6768, 0.0703], ["F", "4e", 0.3583, 0.2215, 0.0097]], "relaxed_in": "r²SCAN+U (U = 2.5 eV on Fe)", "starting_structure": "a calculated one from the Alexandria database"}, "ground_state": {"method": "r²SCAN+U", "program": "dft", "energy_above_hull_meV_per_atom": 0, "magnetic_order": "antiferromagnetic"}, "notes_on_the_results": {"notes": ["By Löwdin's projections, F1's p orbital along the axis of Vzz holds 1.84 electrons, and the two across it 1.91 each on average; F2's p orbital along the axis of Vzz holds 1.84 electrons, and the two across it 1.91 each on average; F3's p orbital along the axis of Vzz holds 1.84 electrons, and the two across it 1.91 each on average. These counts move charge from anions to cations, so they compare only between sites with like neighbours, and to about 0.03 electron. In our tests an imbalance of under 0.2 electron followed the gradient poorly."]}, "run_times": {"this_property": ["r²SCAN+U single point with electric field gradients (40 atoms, 60 k-points, spin-polarised): 2.4 min on 16 vCPUs (Intel Xeon).", "r²SCAN+U single point (40 atoms, 60 k-points, spin-polarised): 2.3 min on 16 vCPUs (Intel Xeon).", "Together these used 74 vCPU-minutes."]}}